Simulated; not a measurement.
{"formula": "ScZr2Ru", "space_group": "Imm2", "property": "electric field gradients and quadrupole couplings", "method": {"name": "r²SCAN", "program": "dft", "known_error": "In our tests on 74 crystals, 83 quadrupole couplings of various elements lay typically 10% from the measured ones, and within 25% four times in five, though small ones can be far off."}, "notes": ["The gradients are for atoms at rest. Vzz is the tensor's principal value of largest size. A coupling is the size of eQVzz/h, for the isotope's tabulated quadrupole moment Q (Stone, IAEA, INDC(NDS)-0833, 2021). A site's number counts its element's sites in the structure's order."], "caution": "Some of these results are doubtful; see the notes after them.", "structure": {"cell": {"a": 3.324, "b": 4.861, "c": 9.993}, "sites": [["Sc", "2a", 0, 0, 0], ["Zr", "2a", 0, 0, 0.4261], ["Zr", "2b", 0, 0.5, 0.2118], ["Ru", "2b", 0, 0.5, 0.7154]], "relaxed_in": "r²SCAN", "starting_structure": "a calculated one from the Alexandria database"}, "values": {"sites": {"Sc": {"Vzz_1e21_V_per_m2": 3.27, "asymmetry": 0.19, "Vzz_axis": "along b", "isotope": "45Sc", "quadrupole_coupling_size_MHz": 17.4, "highest_NQR_line_MHz": 3.72}, "Zr1": {"Vzz_1e21_V_per_m2": 11.3, "asymmetry": 0.18, "isotope": "91Zr", "quadrupole_coupling_size_MHz": 48.1, "highest_NQR_line_MHz": 14.3}, "Zr2": {"Vzz_1e21_V_per_m2": -5.2, "asymmetry": 0.29, "isotope": "91Zr", "quadrupole_coupling_size_MHz": 22.1, "highest_NQR_line_MHz": 6.53}, "Ru": {"Vzz_1e21_V_per_m2": -6.19, "asymmetry": 0.62, "isotope": "101Ru", "quadrupole_coupling_size_MHz": 68.9, "highest_NQR_line_MHz": 19.4}}}, "ground_state": {"method": "r²SCAN", "program": "dft", "energy_above_hull_meV_per_atom": 37, "magnetic_order": "none"}, "notes_on_the_results": {"notes": ["At Zr1, Zr2 and Ru, a coarser mesh of k-points may change the gradient by up to a quarter, or by 0.04 × 10²¹ V/m² where it is small."]}, "run_times": {"this_property": ["r²SCAN single point with electric field gradients, 2 runs (4 atoms): 18 s (5,184 k-points) and 21 s (12,288 k-points) on 16 vCPUs."]}}